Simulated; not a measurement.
{"formula": "PbTi2O5", "space_group": "Pmmn", "property": "quasiparticle band gap", "method": {"name": "G₀W₀ from r²SCAN with the DFT code's correction for the incomplete basis, without phonons or spin–orbit coupling, but for the values that name the coupling", "program": "The DFT code, with the basis correction from", "known_error": "In our tests on 28 compounds of Ti, V or Cr, G₀W₀ from r²SCAN with the basis correction and the self-energy's diagonal alone missed 9 measured band gaps by 0.3 eV on average (by 6% in the median) and by 0.9 at worst, and was too wide in 7 and too narrow in 2. It lay from 0.27 eV below to 2.61 eV above the 19 measured optical gaps, which excitons can lower, and differed from them by 32% in the median. Spin–orbit coupling was included in 24 of those tests."}, "notes": ["For the gap with spin–orbit coupling, each band edge is moved as the coupling moves it in r²SCAN.", "Excitons absorb light below this gap: by some tens of meV in a covalent semiconductor, by up to several tenths of an eV in an oxide, and by 1 to 4 eV where molecular ions or separate groups, such as NO₂⁻ or VO₄³⁻, hold them.", "Coordinates of k are in the reciprocal axes of the conventional cell."], "values": {"band_gap_eV": 4.23, "gap_type": "indirect", "valence_top_at": "near k = (0.35, 0, 0)", "conduction_bottom_at": "Γ", "least_direct_gap_eV": 4.41, "least_direct_gap_at": "Γ", "numerical_error_eV": 0.25, "quasiparticle_weight_at_valence_top": 0.77, "quasiparticle_weight_at_conduction_bottom": 0.74, "gap_between_the_same_states_in_r²SCAN_eV": 2.74, "gap_between_the_same_states_with_bare_exchange_eV": 13.6, "band_gap_with_spin_orbit_eV": 4.21, "least_direct_gap_with_spin_orbit_eV": 4.39}, "structure": {"origin_choice": 2, "cell": {"a": 3.744, "b": 11.586, "c": 5.071}, "sites": [["Pb", "2a", 0.25, 0.25, 0.1214], ["Ti", "4e", 0.25, 0.5954, 0.3965], ["O", "2b", 0.25, 0.75, 0.5317], ["O", "4e", 0.25, 0.0744, 0.4881], ["O", "4e", 0.25, 0.6158, 0.0637]], "relaxed_in": "r²SCAN", "starting_structure": "a calculated one, made by putting other elements into a structure from the Materials Project or the Crystallography Open Database and relaxing it with the learned potential PET-OMat"}, "ground_state": {"method": "r²SCAN", "program": "dft", "energy_above_hull_meV_per_atom": 39, "band_gap_eV": 2.74, "band_gap_with_spin_orbit_eV": 2.72, "magnetic_order": "none"}, "notes_on_the_results": {"notes": ["On 32 k-points, with the screening and the empty bands cut off at 100 eV, G₀W₀'s gap is an unconverged 4.30 eV between the final edge states. Extrapolating the mesh, from 16 and 32 points, changes that by −0.01 eV. The DFT code's own correction for the incomplete basis, taken from two further runs on that finer mesh, one without it and one with it and with the program's own choice of bands and screening cutoff, changes it by −0.06 eV. An edge lies between the mesh's points, where the correction is interpolated. The numerical error is about ±0.25 eV, mostly from the basis. The basis's share of that error isn't measured for this crystal, but is taken as 40% of the correction, and at least 0.25 eV.", "The compact d levels of Ti converge very slowly with the basis in GW, so where they form a band edge, the gap rests on the DFT code's correction for that basis, and may be off by a few tenths of an eV. Its accuracy isn't established for Ti, where the error may be larger.", "Spin–orbit coupling changes r²SCAN's gap by under 0.02 eV.", "As is usual, this G₀W₀ takes only the self-energy's diagonal, and linearises the quasiparticle equation. The weights Z are from the runs without the basis correction.", "The DFT code gives the quasiparticle levels and their correction for the basis, and our own scripts extrapolate them in k-points and interpolate them onto a denser mesh of k-points."]}, "run_times": {"this_property": ["G₀W₀@r²SCAN quasiparticle energies with their ground state (16 atoms, 16 k-points, 567 bands, 100 eV screening cutoff): 70 s on 4 vCPUs (Intel Xeon).", "G₀W₀@r²SCAN quasiparticle energies with their ground state (16 atoms, 32 k-points, 567 bands, 100 eV screening cutoff): 32 s on 16 vCPUs (AMD EPYC).", "r²SCAN single point with band energies, 2 runs (16 atoms, 40 k-points): 8 s (bands at 9 k-points) and 9 s (bands at 1 k-point) on 4 vCPUs (Intel Xeon).", "G₀W₀@r²SCAN quasiparticle energies without the basis correction, with their ground state (16 atoms, 32 k-points, 567 bands, 100 eV screening cutoff): 4.1 min on 4 vCPUs (Intel Xeon).", "G₀W₀@r²SCAN quasiparticle energies with the basis correction, with their ground state (16 atoms, 32 k-points, 398 bands, 101 eV screening cutoff): 5.2 min on 4 vCPUs (Intel Xeon).", "r²SCAN+SOC single point with band energies (16 atoms, 40 k-points, with a search for the band edges over many further k-points): 13 s on 16 vCPUs (AMD EPYC).", "Together these used 55 vCPU-minutes."]}}